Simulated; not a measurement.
{"formula": "NaI", "space_group": "Fm-3m", "property": "the elastic constants, and the bulk, shear and Young's moduli, in a hybrid", "method": {"name": "small strains in a hybrid, starting from the crystal as relaxed in r²SCAN0", "program": "dft", "run_in": "r²SCAN0", "as_run": ["The DFT code strained the relaxed crystal in r²SCAN0. Its stresses are corrected for a coarse k-mesh by runs of r²SCAN."], "in_general": "The crystal is strained slightly along each independent direction, in the hybrid that relaxed it and its own magnetic order. Each cell's atoms are relaxed on a coarse k-mesh, and r²SCAN's change of stress on a fine one corrects for that, except in a magnetic or correlated insulator, or where a strain nearly closes r²SCAN's gap. The moduli are Hill's means at 0 K. The DFT code relaxes the crystal and each strained cell's atoms, and gives the stresses. Our own scripts combine them and fit the constants."}, "notes": ["The DFT code strained the relaxed crystal in r²SCAN0. Its stresses are corrected for a coarse k-mesh by runs of r²SCAN."], "structure": {"cell": {"a": 6.454}, "sites": [["Na", "4a", 0, 0, 0], ["I", "4b", 0.5, 0.5, 0.5]], "relaxed_in": "r²SCAN0", "starting_structure": "a measured one from the Crystallography Open Database"}, "values": {"bulk_modulus_in_GPa": 17, "shear_modulus_in_GPa": 10, "Young's_modulus_in_GPa": 25}, "notes_on_the_results": {"notes": ["Elastic constants in GPa (atoms relaxed under strains of about 1%): C₁₁ = 35.0, C₁₂ = 7.9, C₄₄ = 8.2.", "A polycrystal, by Hill's mean: bulk modulus 16.9 GPa, shear modulus 10.0 GPa, Young's modulus 25.1 GPa, Poisson's ratio 0.25.", "Held at the hybrid's lattice and not its own, and with its atoms relaxed, r²SCAN gives a bulk modulus of 17.5 GPa and a shear modulus of 10.2 GPa."]}, "run_times": {"this_calculation": ["r²SCAN relaxation in a fixed cell for the elastic constants, 3 runs (2 atoms, 7×7×7 k-mesh, 1 step): 3 to 5 s each on 4 vCPUs (AMD EPYC), summing to 12 s.", "r²SCAN0 relaxation in a fixed cell for the elastic constants, 2 runs (2 atoms, 4×4×4 k-mesh, 1 step): 9 to 13 s each on 16 vCPUs (AMD EPYC).", "r²SCAN single point for the elastic constants, 4 runs (2 atoms): from 1 s (4×4×4 k-mesh) to 2 s (7×7×7 k-mesh) on 4 vCPUs (AMD EPYC), summing to 7 s.", "Together these used 7.1 vCPU-minutes."]}}